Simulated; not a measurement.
{"formula": "KEuPS4", "space_group": "P2_1/m", "property": "effective masses", "method": {"name": "r²SCAN+rVV10 without spin–orbit coupling or phonons, as the bare bands' conductivity masses, averaged over each edge's carriers at 300 K", "program": "The DFT code and BoltzTraP2 26.3.1", "known_error": "We have no test on magnets or on bands as narrow as its holes', whose masses depend strongly on the functional, and whose real carriers often hop as small polarons."}, "notes": ["A carrier's mass is the harmonic mean over directions.", "The distance to the next band is the least at one k-point, among the states within 0.1 eV of the edge.", "A density-of-states mass is that of one band with both spins which would hold as many carriers.", "Spin–orbit coupling on its heavy atoms can change the masses markedly.", "The moments are held in their order, which a real crystal may have lost at 300 K. Another order, even of nearly the same energy, can halve or double a heavy mass.", "Values are capped at 50 mₑ. A heavier mass is only rough, and the interpolation's noise can make it far too light.", "r²SCAN+rVV10 puts europium's filled 4f states too high, so the holes here may be theirs where a real crystal's aren't.", "Coordinates of k are in the reciprocal axes of the conventional cell.", "The remaining notes are on the crystal's structure and ground state.", "r²SCAN can make the volume of a compound of divalent Eu 5% too small.", "r²SCAN puts europium's filled 4f states too high, so the real gap may be much wider than r²SCAN's.", "r²SCAN+rVV10 can choose the wrong magnetic order, or give one to a crystal that really has none."], "caution": "Some of these results are doubtful; see the notes after them.", "values": {"electron_mass_mₑ": 0.92, "electron_masses_by_direction_mₑ": {"along b": 0.61, "at 20° from a": 0.89, "at 4° from [101]": 2.0}, "electron_density_of_states_mass_mₑ": 0.9, "effective_density_of_conduction_states_at_300_K_per_cm3": 2.1e+19, "conduction_bottom_at": "zone-boundary point k = (0.5, 0, 0)", "distance_to_the_next_conduction_band_of_its_spin_eV": 0.31, "distance_to_the_conduction_bottom_of_the_other_spin_eV": 0.01, "hole_mass_mₑ": "over 50", "hole_masses_by_direction_mₑ": {"along b": 20, "along a": "over 50", "normal to the ab plane": "over 50"}, "hole_density_of_states_mass_mₑ": 16, "effective_density_of_valence_states_at_300_K_per_cm3": 1.6e+21, "valence_top_at": "Γ", "distance_to_the_next_valence_band_of_its_spin_eV": 0.0, "distance_to_the_valence_top_of_the_other_spin_eV": 2.45}, "structure": {"cell": {"a": 6.431, "b": 6.578, "c": 8.657, "beta": 107.92}, "sites": [["K", "2e", 0.2075, 0.25, 0.4254], ["Eu", "2e", 0.279, 0.25, 0.9576], ["P", "2e", 0.698, 0.25, 0.8005], ["S", "2e", 0.864, 0.25, 0.0452], ["S", "2e", 0.9032, 0.25, 0.6626], ["S", "4f", 0.503, 0.5017, 0.2466]], "relaxed_in": "r²SCAN+rVV10", "starting_structure": "a calculated one from the Open Quantum Materials Database"}, "ground_state": {"method": "r²SCAN+rVV10", "program": "dft", "energy_above_hull_meV_per_atom": 0, "magnetic_order": "ferromagnetic", "kind_of_order_is_decided_in_this_method": false}, "notes_on_the_results": {"notes": ["Holes, whose edge lies at Γ: 20.0 mₑ along b, 250 along a and 2100 normal to the ab plane, with a harmonic mean of 55. Their density-of-states mass, that of one band with both spins which would hold as many carriers as all their valleys do, is 15.9 mₑ. At the edge's own wavevector, the next band of its spin lies 0.07 eV lower. Among the states within 0.1 eV of the edge, that vertical distance falls to zero. The other spin's edge lies about 2.45 eV lower.", "The gap of these bands, 0.42 eV, is well under HSE06's, 2.14, so their edges may be other states than the real ones, or have other shapes.", "The remaining notes are on the crystal's structure and ground state.", "The magnetic order is undecided, since the lowest states are too close to rank with confidence."]}, "run_times": {"this_property": ["r²SCAN+rVV10 single point with band energies, 5 runs (14 atoms, 120 k-points, spin-polarised): from 20 s (bands at 53 k-points) to 88 s (bands at 320 k-points) on 16 vCPUs (Intel Xeon), summing to 3.9 min.", "BoltzTraP2, band interpolation and Boltzmann transport (14 atoms, 18 bands, 477 irreducible k-points): 9 s on 4 vCPUs (AMD EPYC).", "Together these used 63 vCPU-minutes."]}}